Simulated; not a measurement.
{"formula": "AuCdSb", "space_group": "F-43m", "property": "Mössbauer parameters", "of": {"nucleus": "197Au"}, "method": {"name": "r²SCAN", "program": "dft", "known_error": "In our tests on ten salts, and no alloy, its splittings missed the measured ones by 0.4 mm/s on average, and by as much where they were small."}, "notes": ["The parameters are for atoms at rest. They are calculated with harder PAW data than usual. Velocities are for the γ ray of 77.3 keV.", "The values leave out spin–orbit coupling."], "values": {"sites": {"Au": {"isomer_shift_mm_per_s": null, "quadrupole_splitting_mm_per_s": 0}}}, "structure": {"cell": {"a": 6.605}, "sites": [["Au", "4a", 0, 0, 0], ["Cd", "4c", 0.25, 0.25, 0.25], ["Sb", "4d", 0.75, 0.75, 0.75]], "relaxed_in": "r²SCAN", "starting_structure": "a calculated one from the Materials Project"}, "ground_state": {"method": "r²SCAN", "program": "dft", "energy_above_hull_meV_per_atom": 8, "magnetic_order": "none"}, "notes_on_the_results": {"notes": ["At Au the isomer shift comes out as +2.11 mm/s.", "By Löwdin's projections, Au's d orbitals hold 9.71 electrons. These counts move charge from anions to cations, so they compare only between sites with like neighbours, and to about 0.03 electron.", "The isomer shift is against a source in Pt, from the density at the nucleus by a straight line that is fitted to the measured shifts of 12 sites. It misses those by nearly a fifth of their range, so the shift isn't given as a value."]}, "run_times": {"this_property": ["r²SCAN single point with electric field gradients, 2 runs (3 atoms, 800 eV cutoff): 32 s (5,488 k-points) and 67 s (24×24×24 k-mesh) on 4 vCPUs (AMD EPYC).", "r²SCAN single point (3 atoms, 14×14×14 k-mesh): 12 s on 4 vCPUs (AMD EPYC).", "Together these used 7.4 vCPU-minutes."]}}